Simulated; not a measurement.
{"formula": "BaZnBe2(BO3)2F2", "space_group": "P-3", "property": "band gap", "method": {"name": "HSE06, without phonons or spin–orbit coupling, but for the values that name the coupling", "program": "dft"}, "values": {"band_gap_eV": 7.27, "gap_type": "indirect", "valence_top_at": "L", "conduction_bottom_at": "Γ", "least_direct_gap_eV": 7.54, "least_direct_gap_at": "Γ", "band_gap_with_spin_orbit_eV": 7.27}, "structure": {"cell": {"a": 4.598, "c": 7.686}, "sites": [["Ba", "1a", 0, 0, 0], ["Zn", "1b", 0, 0, 0.5], ["Be", "2d", "1/3", "2/3", 0.2758], ["B", "2d", "1/3", "2/3", 0.6715], ["O", "6g", 0.0263, 0.375, 0.6719], ["F", "2d", "1/3", "2/3", 0.0652]], "relaxed_in": "r²SCAN", "starting_structure": "a calculated one from the Open Quantum Materials Database"}, "ground_state": {"method": "r²SCAN", "program": "dft", "energy_above_hull_meV_per_atom": 0, "band_gap_eV": 5.95, "magnetic_order": "none"}, "notes_on_the_results": {"notes": ["Spin–orbit coupling doesn't change the gap in r²SCAN on this structure, and so is taken not to change HSE06's."], "on_the_method": {"known_error": "In our tests on 19 crystals other than halides to which it gave over 6 eV, HSE06 missed the measured gap, mostly an edge of absorption, by 0.65 eV on average, and was usually too narrow."}}, "run_times": {"this_property": ["HSE06 single point with band energies (14 atoms, 48 k-points, bands at 2 k-points): 12 s on 16 vCPUs (AMD EPYC).", "r²SCAN+SOC single point with band energies (14 atoms, 75 k-points, with a search for the band edges over many further k-points): 9 s on 16 vCPUs (AMD EPYC).", "Together these used 5.6 vCPU-minutes.", "Of these, the runs added for a study of the band edges with spin–orbit coupling (methods run: r²SCAN+SOC) used 2.4 vCPU-minutes.", "A calculation may also rest on runs that weren't added for it."]}}